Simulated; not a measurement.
{"formula": "Fe3Co", "space_group": "Cmmm", "property": "Raman spectrum", "method": {"name": "harmonic modes at Γ, from force constants by displacements in r²SCAN", "program": "The DFT code, with our own scripts for the modes and their symmetries", "known_error": "In our tests on 8 metals, half of 23 measured Raman lines were met within 2.1%, but three were 13 to 15% off."}, "notes": ["The lines' areas aren't calculated.", "Scattering by magnons is left out.", "The k-points can move a metal's low modes far: in our tests a denser mesh raised one by half in one metal, and made a large imaginary one real in another.", "The remaining notes are on the crystal's structure and ground state.", "r²SCAN puts the magnetic metals Cr, Fe and Co too low in energy beside many of their compounds, so one that has been made can seem unstable, most of all where that element is among its competing phases.", "r²SCAN can give a metal moments that are too large, or that the real one lacks, and can choose the wrong order."], "caution": "Some of these results are doubtful; see the notes after them.", "structure": {"cell": {"a": 5.706, "b": 11.34, "c": 2.835}, "sites": [["Fe", "4e", 0.25, 0.25, 0], ["Fe", "4g", 0.2448, 0, 0], ["Fe", "4j", 0, 0.3758, 0.5], ["Co", "4j", 0, 0.1258, 0.5]], "relaxed_in": "r²SCAN", "starting_structure": "a calculated one from the Alexandria database"}, "values": {"lines_allowed_by_symmetry": 9, "strongest_line_cm-1": null, "strongest_line_percent_of_area": null, "strongest_line_efficiency_1e-9_per_cm_per_sr": null, "total_efficiency_1e-9_per_cm_per_sr": null, "lines": [{"frequency_cm-1": 195, "symmetry": "B1g", "kinetic_energy_and_motion": "Fe 90%"}, {"frequency_cm-1": 198, "symmetry": "Ag", "kinetic_energy_and_motion": "Fe 63%, Co 37%"}, {"frequency_cm-1": 210, "symmetry": "B3g", "kinetic_energy_and_motion": "Co 87%"}, {"frequency_cm-1": 211, "symmetry": "B1g", "kinetic_energy_and_motion": "Co 60%, Fe 40%"}, {"frequency_cm-1": 214, "symmetry": "B2g", "kinetic_energy_and_motion": "Fe 100%"}, {"frequency_cm-1": 218, "symmetry": "B3g", "kinetic_energy_and_motion": "Fe 87%"}, {"frequency_cm-1": 275, "symmetry": "Ag", "kinetic_energy_and_motion": "Co 52%, Fe 48%"}, {"frequency_cm-1": 302, "symmetry": "B1g", "kinetic_energy_and_motion": "Fe 71%, Co 29%"}, {"frequency_cm-1": 304, "symmetry": "Ag", "kinetic_energy_and_motion": "Fe 89%"}], "optical_modes_by_where_symmetry_allows_them": {"Raman": "3Ag + 3B1g + B2g + 2B3g", "infrared": "3B1u + 4B2u + 4B3u", "neither Raman nor infrared": "Au"}}, "ground_state": {"method": "r²SCAN", "program": "dft", "energy_above_hull_meV_per_atom": 4, "magnetic_order": "ferromagnetic"}, "notes_on_the_results": {"notes": ["In r²SCAN the crystal has no gap, so any laser would be in resonance.", "A separate calculation of its harmonic spectrum, by frozen waves, found no imaginary mode at its own wavevectors."]}, "run_times": {"this_property": ["r²SCAN finite-difference Γ-point phonons with their ground state (8 atoms, 864 k-points, spin-polarised): 15 min on 16 vCPUs (Intel Xeon)."]}}